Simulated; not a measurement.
{"formula": "La3InO6", "space_group": "Cmc2_1", "property": "point defect", "of": {"defect": "O vacancy", "site": ["O", "8b", 0.1594, 0.0135, 0.2732]}, "method": {"name": "HSE06 supercell at one k-point, with the atoms held where r²SCAN left them after a search in PBEsol, and corrected for its size", "program": "VASP 6.6.1, with our DFT code for the band gap and the permittivities, and pydefect 0.10.1 for the correction", "known_error": "Seven anion vacancies' levels were 0.5 eV from measured ones on average."}, "notes": ["The remaining notes are on the crystal's structure and ground state.", "The gap in r²SCAN is typically 20 to 30% too narrow, by our tests."], "caution": "Some of these results are doubtful; see the notes after them.", "structure": {"cell": {"a": 9.466, "b": 11.902, "c": 5.842}, "sites": [["La", "4a", 0, 0.1034, 0], ["La", "8b", 0.1958, 0.3934, 0.0432], ["In", "4a", 0, 0.314, 0.5678], ["O", "4a", 0, 0.2823, 0.2256], ["O", "4a", 0, 0.4681, 0.734], ["O", "8b", 0.1594, 0.0135, 0.2732], ["O", "8b", 0.1595, 0.2365, 0.7569]], "relaxed_in": "r²SCAN", "starting_structure": "a calculated one from the Alexandria database"}, "values": {"host_band_gap_eV": 4.28, "stable_charges": [2, 1, 0], "further_charges_may_be_stable": true, "transition_levels": [{"charges": "+2/+1", "above_valence_band_eV": 3.54, "below_conduction_band_eV": 0.74}, {"charges": "+1/0", "above_valence_band_eV": 3.63, "below_conduction_band_eV": 0.65}]}, "ground_state": {"method": "r²SCAN", "program": "our DFT code", "energy_above_hull_meV_per_atom": 29, "magnetic_order": "none"}, "notes_on_the_results": {"notes": ["Charges from +2 to 0 were calculated, in a supercell of 60 atoms whose images lie 9.6 Å apart. There, at one mean-value k-point, away from Γ, VASP relaxed eight defect structures with PBEsol, and then, with r²SCAN, the best at each charge that the defect held. A relaxation stops, often at its first step in the second functional, once it is predicted to gain under 4 meV more in the first or 8 meV in the second, and that gain is counted. One that runs out of steps may have up to 50 meV left. The size correction (after Kumagai and Oba) uses a static permittivity of 17.3 to 18.4 by axis. Of three sites it is on the one that is lowest at a charge of +2, by 0.36 and 0.46 eV in PBEsol. Its other charges were started only there, and on another site its levels may differ. Of the four sites that O has, only three were calculated.", "VASP then ran HSE06 on three of the defect's structures and on the perfect cell, with the atoms held. Those are the states that were stable in r²SCAN or might become so, and the hybrid hasn't tested any other charge. The valence-band top is the perfect cell's highest level, moved by r²SCAN's step from its k-point to the true top, and the gap of 4.3 eV is HSE06's by our DFT code.", "As the Fermi level rises through the gap, the defect's charge goes from +2 to +1, then 0. (+2/+1) lies 3.54 eV above the valence-band top and 0.74 eV below the conduction-band bottom. (+1/0) lies 3.63 eV above the valence-band top and 0.65 eV below the conduction-band bottom. No negative state was found to be stable in the gap.", "Counting from the valence-band top, the study from r²SCAN's energies, in the same gap, has (+2/+1) at 3.45 eV; (+1/0) at 3.54 eV.", "At a charge of +2, its 4 nearest La (at first 2.37 to 2.44 Å away) move about 0.2 Å outwards. At a charge of +1, with one unpaired electron and 74% of the atoms' spin on four La, its 4 nearest La (at first 2.37 to 2.44 Å away) move about 0.1 Å outwards. At a charge of 0, its 4 nearest La (at first 2.37 to 2.44 Å away) move about 0.25 Å outwards.", "No run was made at a negative charge, since the search stops where PBEsol shows no level of the defect's own for more electrons, so such a state isn't ruled out.", "The charge +1 is stable by only 0.04 eV, which is within this method's error, so it may not be stable at all. HSE06 often makes so wide a gap too narrow, by a few tenths of an eV or, in the widest, by over 2 eV, so levels may lie further from one edge or both than is given, and one just inside the true gap may be missed."]}, "run_times": {"this_property": ["Our DFT code, r²SCAN single point (20 atoms, 32 k-points): 20 s on 4 vCPUs (Intel Xeon Platinum 8488C).", "Our DFT code, HSE06 single point with band energies (20 atoms, 16 k-points, bands at 2 k-points): 47 s on 16 vCPUs (AMD EPYC 9R45).", "Our DFT code, r²SCAN single point with band energies (20 atoms, 54 k-points, bands at 4 k-points): 64 s on 4 vCPUs (AMD EPYC 7R43).", "Our DFT code, r²SCAN DFPT Γ-point phonons, permittivity and Born charges with their ground state (20 atoms, 32 k-points, further k-points of its own for the field's response): 1.7 min on 16 vCPUs (AMD EPYC).", "pydefect, finite-size charge corrections, 10 runs: 2 to 4 s each on 4 vCPUs, summing to 26 s.", "Its runs, timed or not, include those on the perfect crystal, and the semilocal search for the defect's structures."]}}